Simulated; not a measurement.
{"formula": "Ba3CrTi2O9", "space_group": "C2/m", "property": "infrared spectrum", "method": {"name": "r²SCAN+U (U = 1 eV on Cr and 1.4 eV on Ti), from the harmonic vibrations at Γ and the Born charges, with those charges from Berry phases, and with the electronic permittivity in HSE06", "program": "dft", "known_error": "In our tests of r²SCAN on 200 measured infrared and Raman lines of 41 crystals, half of the frequencies were within 1.6% and nine in ten within 7%, soft ones worst, but no intensity was compared with a measurement; none of those tests was on a magnet."}, "notes": ["In our tests HSE06's electronic permittivity was 5% below the measured one in MnO, and 7 to 25% below PBEsol+U's in four oxides.", "By symmetry, the optical modes are 9Ag + 6Bg, seen in Raman spectra alone; and 11Au + 16Bu, seen in infrared spectra alone.", "Only a few kinds of bond are examined in naming a mode's motion, so it may also stretch others.", "The lines are at their harmonic, transverse frequencies, and a negative one is imaginary. Stability away from Γ wasn't calculated. Intensities are areas, averaged over directions and for a mole of the formula as it's written. A relative one has the largest as 100, and is null where symmetry forbids the line. Brackets give the direction of the field that is absorbed. Only the main shares of the kinetic energy are given.", "The remaining notes are on the crystal's structure and ground state.", "r²SCAN+U can choose the wrong magnetic order, or give one to a crystal that really has none.", "With a U, an order of the d orbitals can distort a crystal far more than it really does."], "caution": "Some of these results are doubtful; see the notes after them.", "structure": {"cell": {"a": 9.765, "b": 5.601, "c": 6.883, "beta": 90.5}, "sites": [["Ba", "2a", 0, 0, 0], ["Ba", "4i", 0.3336, 0, 0.6647], ["Cr", "2c", 0, 0, 0.5], ["Ti", "4i", 0.3311, 0, 0.168], ["O", "2b", 0, 0.5, 0], ["O", "4e", 0.25, 0.25, 0], ["O", "4i", 0.1705, 0, 0.3314], ["O", "8j", 0.0802, 0.2438, 0.6626]], "relaxed_in": "r²SCAN+U (U = 1 eV on Cr and 1.4 eV on Ti)", "starting_structure": "a calculated one from the Alexandria database"}, "values": {"infrared_active_lines": 27, "strongest_line_cm-1": null, "as_calculated_for_the_unstable_structure": {"strongest_line_cm-1": null, "its_intensity_km_per_mol": null, "total_intensity_km_per_mol": 31969, "highest_polar_longitudinal_frequency_cm-1": 742, "lines": [{"frequency_cm-1": -200, "symmetry": "Au (∥ b)", "relative_intensity": 100, "raman_active": false, "kinetic_energy": "O 55%, Ti 36%", "motion": "stretches Ti–O"}, {"frequency_cm-1": -191, "symmetry": "Bu (⊥ b)", "relative_intensity": 99, "raman_active": false, "kinetic_energy": "O 54%, Ti 38%", "motion": "stretches Ti–O"}, {"frequency_cm-1": 69, "symmetry": "Bu (⊥ b)", "relative_intensity": 61, "raman_active": false, "kinetic_energy": "O 48%, Ti 30%, Ba 17%", "motion": "stretches Ti–O"}, {"frequency_cm-1": 121, "symmetry": "Ag", "relative_intensity": null, "raman_active": true, "kinetic_energy": "Ba 95%"}, {"frequency_cm-1": 123, "symmetry": "Bg", "relative_intensity": null, "raman_active": true, "kinetic_energy": "Ba 94%"}, {"frequency_cm-1": 124, "symmetry": "Bu (⊥ b)", "relative_intensity": 3, "raman_active": false, "kinetic_energy": "Ba 93%"}, {"frequency_cm-1": 124, "symmetry": "Ag", "relative_intensity": null, "raman_active": true, "kinetic_energy": "Ba 96%"}, {"frequency_cm-1": 127, "symmetry": "Au (∥ b)", "relative_intensity": 0, "raman_active": false, "kinetic_energy": "Ba 96%"}, {"frequency_cm-1": 132, "symmetry": "Bu (⊥ b)", "relative_intensity": 10, "raman_active": false, "kinetic_energy": "Ba 81%"}, {"frequency_cm-1": 182, "symmetry": "Bu (⊥ b)", "relative_intensity": 4, "raman_active": false, "kinetic_energy": "Ba 41%, O 29%, Ti 17%"}, {"frequency_cm-1": 182, "symmetry": "Au (∥ b)", "relative_intensity": 4, "raman_active": false, "kinetic_energy": "Ba 41%, O 30%, Ti 17%"}, {"frequency_cm-1": 185, "symmetry": "Bu (⊥ b)", "relative_intensity": 3, "raman_active": false, "kinetic_energy": "Ba 41%, O 28%, Ti 18%"}, {"frequency_cm-1": 204, "symmetry": "Bg", "relative_intensity": null, "raman_active": true, "kinetic_energy": "O 80%, Ti 19%", "motion": "stretches Ti–O"}, {"frequency_cm-1": 228, "symmetry": "Au (∥ b)", "relative_intensity": 0, "raman_active": false, "kinetic_energy": "O 87%"}, {"frequency_cm-1": 234, "symmetry": "Bu (⊥ b)", "relative_intensity": 1, "raman_active": false, "kinetic_energy": "O 76%"}, {"frequency_cm-1": 235, "symmetry": "Ag", "relative_intensity": null, "raman_active": true, "kinetic_energy": "O 85%"}, {"frequency_cm-1": 240, "symmetry": "Bg", "relative_intensity": null, "raman_active": true, "kinetic_energy": "O 88%"}, {"frequency_cm-1": 243, "symmetry": "Bg", "relative_intensity": null, "raman_active": true, "kinetic_energy": "O 74%, Ti 23%"}, {"frequency_cm-1": 244, "symmetry": "Au (∥ b)", "relative_intensity": 0, "raman_active": false, "kinetic_energy": "O 99%"}, {"frequency_cm-1": 298, "symmetry": "Au (∥ b)", "relative_intensity": 0, "raman_active": false, "kinetic_energy": "O 83%"}, {"frequency_cm-1": 312, "symmetry": "Bu (⊥ b)", "relative_intensity": 1, "raman_active": false, "kinetic_energy": "O 84%"}, {"frequency_cm-1": 320, "symmetry": "Bu (⊥ b)", "relative_intensity": 0, "raman_active": false, "kinetic_energy": "O 46%, Cr 39%"}, {"frequency_cm-1": 323, "symmetry": "Au (∥ b)", "relative_intensity": 0, "raman_active": false, "kinetic_energy": "O 100%"}, {"frequency_cm-1": 342, "symmetry": "Au (∥ b)", "relative_intensity": 0, "raman_active": false, "kinetic_energy": "O 44%, Cr 41%"}, {"frequency_cm-1": 346, "symmetry": "Ag", "relative_intensity": null, "raman_active": true, "kinetic_energy": "Ti 70%, O 26%"}, {"frequency_cm-1": 347, "symmetry": "Bu (⊥ b)", "relative_intensity": 2, "raman_active": false, "kinetic_energy": "Cr 51%, O 33%"}, {"frequency_cm-1": 364, "symmetry": "Ag", "relative_intensity": null, "raman_active": true, "kinetic_energy": "Ti 80%, O 19%"}, {"frequency_cm-1": 385, "symmetry": "Bg", "relative_intensity": null, "raman_active": true, "kinetic_energy": "O 85%"}, {"frequency_cm-1": 394, "symmetry": "Bu (⊥ b)", "relative_intensity": 1, "raman_active": false, "kinetic_energy": "O 92%"}, {"frequency_cm-1": 403, "symmetry": "Au (∥ b)", "relative_intensity": 0, "raman_active": false, "kinetic_energy": "O 94%", "motion": "stretches Ti–O"}, {"frequency_cm-1": 427, "symmetry": "Ag", "relative_intensity": null, "raman_active": true, "kinetic_energy": "O 92%"}, {"frequency_cm-1": 428, "symmetry": "Au (∥ b)", "relative_intensity": 0, "raman_active": false, "kinetic_energy": "O 90%"}, {"frequency_cm-1": 434, "symmetry": "Bg", "relative_intensity": null, "raman_active": true, "kinetic_energy": "O 71%, Ti 29%"}, {"frequency_cm-1": 442, "symmetry": "Bu (⊥ b)", "relative_intensity": 0, "raman_active": false, "kinetic_energy": "O 87%"}, {"frequency_cm-1": 451, "symmetry": "Ag", "relative_intensity": null, "raman_active": true, "kinetic_energy": "O 99%", "motion": "stretches Ti–O and Cr–O"}, {"frequency_cm-1": 470, "symmetry": "Bu (⊥ b)", "relative_intensity": 0, "raman_active": false, "kinetic_energy": "O 95%"}, {"frequency_cm-1": 476, "symmetry": "Bu (⊥ b)", "relative_intensity": 1, "raman_active": false, "kinetic_energy": "O 82%"}, {"frequency_cm-1": 478, "symmetry": "Au (∥ b)", "relative_intensity": 2, "raman_active": false, "kinetic_energy": "O 96%"}, {"frequency_cm-1": 479, "symmetry": "Bu (⊥ b)", "relative_intensity": 2, "raman_active": false, "kinetic_energy": "O 93%"}, {"frequency_cm-1": 480, "symmetry": "Ag", "relative_intensity": null, "raman_active": true, "kinetic_energy": "O 84%, Ti 16%"}, {"frequency_cm-1": 701, "symmetry": "Ag", "relative_intensity": null, "raman_active": true, "kinetic_energy": "O 95%", "motion": "stretches Ti–O and Cr–O"}, {"frequency_cm-1": 733, "symmetry": "Bu (⊥ b)", "relative_intensity": 0, "raman_active": false, "kinetic_energy": "O 97%", "motion": "stretches Ti–O"}]}}, "ground_state": {"method": "r²SCAN+U", "program": "dft", "energy_above_hull_meV_per_atom": 42, "magnetic_order": "antiferromagnetic"}, "notes_on_the_results": {"notes": ["The mode at 200i cm⁻¹ would give the strongest line if its frequency were real. The second strongest line, at 191i cm⁻¹, is 99% as strong as the strongest, so a small error could make them change places. No line or strength counts as a value, since the structure is unstable.", "The Born charges, as means over directions and each element's atoms, are 2.76 for Ba, 6.30 for Cr, 7.40 for Ti and −3.26 for O. A line's dipole needn't follow from the mean Born charges, since their principal values run from 4.74 to 7.39 for Cr and from −5.93 to −1.82 for O.", "An imaginary frequency means that in r²SCAN+U the crystal would distort along that vibration. Moving the atoms along the vibration at 200i cm⁻¹ would lower the space group to C2.", "The remaining notes are on the crystal's structure and ground state.", "The crystal's structure is within 0.1 Å of space group P-3m1.", "The crystal's relaxation began in space group P-3m1 with 15 atoms in the primitive cell, and didn't keep that symmetry.", "In our tests on oxides of tetravalent or pentavalent Cr, so narrow a gap in r²SCAN with a U was typically a quarter of HSE06's. So it may be several times too narrow, though the only one that we could set against measurement was too wide."]}, "run_times": {"this_property": ["r²SCAN+U finite-difference Γ-point phonons with their ground state (30 atoms, 120 k-points, spin-polarised): 22 min on 16 vCPUs (AMD EPYC).", "r²SCAN+U single point with Berry-phase polarisation, 28 runs (30 atoms, 7×7×7 k-mesh, spin-polarised): 50 s to 6.7 min each on 16 vCPUs, summing to 99 min.", "HSE06 single point (30 atoms, 24 k-points, spin-polarised): 13 min on 16 vCPUs (AMD EPYC).", "HSE06 DFPT permittivity and Born charges with their ground state (30 atoms, 24 k-points, spin-polarised): 44 min on 32 vCPUs (AMD EPYC).", "Together these used 59 vCPU-hours."]}}